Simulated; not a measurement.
{"formula": "CdC10N2H8I2", "space_group": "Cmmm", "property": "spin–orbit splittings at the band edges", "method": {"name": "r²SCAN with spin–orbit coupling", "program": "dft", "known_error": "In our tests on 11 semiconductors with no atom heavier than tellurium, r²SCAN's split-off energies were typically 5% under the measured ones (in Carrier and Wei, arXiv:cond-mat/0403409), while its gaps are usually too narrow, and its spin splittings have had only one test against measurement (Sakano et al., arXiv:1205.3005)."}, "notes": ["The bands, and so the gap, were made self-consistent with spin–orbit coupling, with no atom moved.", "The crystal has an inversion, which with time reversal keeps every level twofold, so no band's spins are split.", "Coordinates of k are in the reciprocal axes of the conventional cell.", "The remaining notes are on the crystal's structure and ground state.", "The gap in r²SCAN+rVV10 is typically 20 to 30% too narrow, by our tests.", "With spin–orbit coupling a gap in r²SCAN+rVV10 is usually too narrow, so it needn't be nearer the real one than the gap without."], "structure": {"cell": {"a": 11.78, "b": 13.044, "c": 4.134}, "sites": [["N", "4g", 0.1993, 0, 0], ["H", "8p", 0.0841, 0.3344, 0], ["H", "8p", 0.2077, 0.1576, 0], ["Cd", "2a", 0, 0, 0], ["C", "4g", 0.4373, 0, 0], ["C", "8p", 0.1249, 0.4087, 0], ["C", "8p", 0.2422, 0.4122, 0], ["I", "4j", 0, 0.1659, 0.5]], "relaxed_in": "r²SCAN+rVV10", "starting_structure": "a measured one from the Crystallography Open Database"}, "values": {"r²SCAN_gap_without_the_coupling_eV": 1.88, "r²SCAN_gap_with_the_coupling_eV": 1.78, "valence_top_at": "zone-boundary point k = (0, 1, 0)", "conduction_bottom_at": "zone-boundary point k = (0, 1, 0.5)", "valence_spin_splitting_meV": 0, "valence_spin_splitting_coefficient_α_eV_Å": 0, "conduction_spin_splitting_meV": 0, "conduction_spin_splitting_coefficient_α_eV_Å": 0}, "ground_state": {"method": "r²SCAN+rVV10", "program": "dft", "energy_above_hull_meV_per_atom": 194, "magnetic_order": "none"}, "notes_on_the_results": {"notes": ["Without the coupling, neither edge is a threefold level that lies clear of the other bands, so no split-off energy is given."]}, "run_times": {"this_property": ["r²SCAN single point (23 atoms, 40 k-points): 12 s on 4 vCPUs (AMD EPYC).", "r²SCAN single point (23 atoms, 150 k-points): 7 s on 16 vCPUs (AMD EPYC).", "r²SCAN single point with band energies, 2 runs (23 atoms, 40 k-points): 7 s (bands at 53 k-points) and 7 s (bands at 28 k-points) on 16 vCPUs (AMD EPYC).", "r²SCAN single point with band energies (23 atoms, 40 k-points, bands at 14 k-points): 15 s on 4 vCPUs (AMD EPYC).", "r²SCAN+SOC single point with band energies (23 atoms, 40 k-points, with a search for the band edges over many further k-points): 14 s on 16 vCPUs (AMD EPYC).", "Together these used 11 vCPU-minutes."]}}